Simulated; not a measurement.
{"formula": "C20H12FeN8Pd", "space_group": "P-1", "property": "one free layer's structure and bands, and the energy to peel it off the crystal", "method": {"name": "r²SCAN+rVV10, with HSE06 for the gap that is marked so", "program": "dft", "known_error": "In our tests its exfoliation energies lay within the wide scatter of measurements for three crystals and 35% under the one measurement for a fourth, the gaps of 11 monolayers were on average a fifth narrower than tunnelling spectra give on a substrate (which itself narrows them), and the ionisation energies of three dichalcogenides were within 0.15 eV of the usual values on a substrate, so that with the narrow gaps their affinities came out 0.4 to 0.6 eV too large, while wide-gap BN's ionisation energy was 1.5 eV too small. Those tests were all without HSE06."}, "notes": ["Here k is in the reciprocal vectors of the layer's cell.", "The layer's values leave out spin–orbit coupling.", "The shortest contact between the crystal's layers is H–H.", "The layer was relaxed with about 14 Å of vacuum between its images, keeping its symmetry, and wasn't tested for distortions or unstable vibrations. Its cell is converged to about 0.3% by its stress, with any steps made between relaxations in fixed cells.", "The space group and the ground state are the bulk crystal's, as are the sizes of the errors in the later notes, though their warnings about the method hold for the layer too.", "The remaining notes are on the crystal's structure and ground state.", "The gap in r²SCAN+rVV10 is typically 20 to 30% too narrow, by our tests."], "caution": "Some of these results are doubtful; see the notes after them.", "structure": {"free_layer": {"layer_group_in_its_standard_setting": "p-1", "cell": {"a": 6.945, "b": 7.161, "gamma": 90.51}, "columns": ["element", "x", "y", "height_Å"], "atoms": [["Fe", 0.0, 0.0, 0.0], ["Pd", 0.5, 0.5, 0.0], ["C", 0.3922, 0.1969, -6.168], ["C", 0.2102, 0.1339, -5.853], ["C", 0.536, 0.2102, -5.176], ["C", 0.1674, 0.0854, -4.523], ["C", 0.9831, 0.03, -4.063], ["C", 0.4994, 0.1581, -3.877], ["C", 0.3124, 0.0965, -3.534], ["C", 0.2577, 0.0533, -2.215], ["C", 0.7065, 0.6862, -0.337], ["C", 0.6884, 0.2963, -0.207], ["C", 0.3116, 0.7037, 0.207], ["C", 0.2935, 0.3139, 0.337], ["C", 0.7423, 0.9467, 2.215], ["C", 0.6876, 0.9035, 3.534], ["C", 0.5006, 0.8419, 3.877], ["C", 0.0169, 0.9699, 4.063], ["C", 0.8326, 0.9145, 4.523], ["C", 0.464, 0.7898, 5.176], ["C", 0.7898, 0.8661, 5.853], ["C", 0.6078, 0.8031, 6.168], ["N", 0.9377, 0.0027, -2.811], ["N", 0.0773, 0.0179, -1.869], ["N", 0.8235, 0.8024, -0.368], ["N", 0.8029, 0.1795, -0.247], ["N", 0.1971, 0.8205, 0.247], ["N", 0.1765, 0.1976, 0.368], ["N", 0.9227, 0.9821, 1.869], ["N", 0.0623, 0.9973, 2.811], ["H", 0.426, 0.2381, -7.185], ["H", 0.0986, 0.124, -6.609], ["H", 0.6771, 0.2641, -5.445], ["H", 0.8652, 0.0109, -4.764], ["H", 0.6096, 0.1656, -3.109], ["H", 0.3626, 0.0547, -1.417], ["H", 0.6374, 0.9453, 1.417], ["H", 0.3904, 0.8345, 3.109], ["H", 0.1348, 0.9891, 4.764], ["H", 0.3229, 0.7359, 5.445], ["H", 0.9014, 0.876, 6.609], ["H", 0.574, 0.762, 7.185]], "relaxed_in": "r²SCAN+rVV10"}, "bulk_crystal": {"cell": {"a": 7.04, "b": 7.081, "c": 9.925, "alpha": 72.32, "beta": 74.01, "gamma": 89.84}, "sites": [["Fe", "1a", 0, 0, 0], ["Pd", "1e", 0.5, 0.5, 0], ["C", "2i", 0.0746, 0.6148, 0.7114], ["C", "2i", 0.0611, 0.2381, 0.4896], ["C", "2i", 0.086, 0.3198, 0.3375], ["C", "2i", 0.1284, 0.7802, 0.4085], ["C", "2i", 0.1398, 0.8604, 0.258], ["C", "2i", 0.2171, 0.172, 0.5513], ["C", "2i", 0.2635, 0.6322, 0.6097], ["C", "2i", 0.2926, 0.7155, 0.4601], ["C", "2i", 0.3072, 0.7011, 0.9725], ["C", "2i", 0.3213, 0.3073, 0.9737], ["N", "2i", 0.0172, 0.0917, 0.7893], ["N", "2i", 0.1892, 0.8155, 0.9712], ["N", "2i", 0.1995, 0.1064, 0.6927], ["N", "2i", 0.2049, 0.1936, 0.9716], ["H", "2i", 0.0568, 0.5495, 0.8285], ["H", "2i", 0.232, 0.3323, 0.2598], ["H", "2i", 0.2808, 0.8824, 0.1738], ["H", "2i", 0.3655, 0.1752, 0.4794], ["H", "2i", 0.3865, 0.5778, 0.6524], ["H", "2i", 0.4381, 0.7327, 0.3809]], "relaxed_in": "r²SCAN+rVV10", "starting_structure": "a measured one from the Crystallography Open Database"}}, "values": {"exfoliation_energy_meV_per_Å2": 34.8, "exfoliation_energy_meV_per_atom": 41, "layer_band_gap_eV": 1.42, "layer_gap_is_direct": null, "layer_least_direct_gap_eV": 1.42, "layer_least_direct_gap_at": "k = (0.5, −0.5)", "layer_band_gap_hse06_eV": 2.66, "layer_ionisation_energy_eV": 3.33, "layer_electron_affinity_eV": 1.91, "layer_magnetic_order": "none", "layer_thickness_between_outermost_nuclei_Å": 14.37, "layer_strain_when_freed_percent": {"least": -1.4, "greatest": 1.2}, "layer_spacing_in_the_crystal_Å": 9.06, "shortest_contact_between_layers_Å": 2.58}, "ground_state": {"method": "r²SCAN+rVV10", "program": "dft", "energy_above_hull_meV_per_atom": 264, "magnetic_order": "none"}, "notes_on_the_results": {"notes": ["The layer changes its shape when it's freed, with atoms moving by up to 1.1 Å.", "The layer's gap comes out indirect, with its valence top at k = (0.5, −0.5) and its conduction bottom at Γ, but by under 0.1 eV, too little for the method to settle.", "In HSE06, by the DFT code, at the same positions and without spin–orbit coupling, the layer's gap is 2.66 eV, direct or nearly so. If this gap lies between the filled and the empty d levels of Fe, HSE06 may overstate it, since in pyrite it sets such levels over 1 eV farther apart than GW does (Zhang and Jiang, 2021, Front. Chem. 9, 747972). The crystal's gap in HSE06 is 2.88 eV."]}, "run_times": {"this_property": ["r²SCAN+rVV10 single point, 5 runs (42 atoms): from 13 s (48 k-points) to 19 s (16 k-points, cell with vacuum) on 16 vCPUs (AMD EPYC), summing to 84 s.", "r²SCAN+rVV10 relaxation in a fixed cell, 6 runs (42 atoms, 16 k-points, cell with vacuum): from 51 s (10 steps) to 81 s (12 steps) on 16 vCPUs (AMD EPYC), summing to 6.3 min.", "r²SCAN+rVV10 single point with band energies, 2 runs (42 atoms, 16 k-points, cell with vacuum): 32 s (bands at 28 k-points) and 45 s (bands at 40 k-points) on 16 vCPUs (AMD EPYC).", "HSE06 single point with band energies, 2 runs (42 atoms, bands at 3 k-points): 41 s (30 k-points) and 44 s (9 k-points, cell with vacuum) on 32 vCPUs (AMD EPYC).", "Together these used 3.1 vCPU-hours."]}}